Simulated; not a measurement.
{"formula": "Sc4NiRh2Zn", "space_group": "R-3m", "property": "optical response and colour of a metal", "method": {"name": "r²SCAN", "program": "dft", "known_error": "In our tests on 21 metals, its reflectance near 633 nm missed the measured one by 4 percentage points in the median, but by 19 to 28 in copper, TiN and AuAl₂, and in an earlier test by 38 in VN."}, "notes": ["The spectrum is that of independent particles, without local fields or spin–orbit coupling. The free electrons' damping isn't calculated, but taken as 0.1 eV. The transitions between bands are smeared by 0.1 eV, and their lifetimes, which would smooth peaks and dips, are left out.", "A reflectance is a flat surface's at normal incidence, and the colour is that of its mirror reflection in daylight. They and ε are means over polarisations. The film is free-standing and has that mean ε, and the sunlight is AM1.5G. The sphere is far smaller than the wavelength, and a value for a range is a mean over photon energy. The dip is the lowest clear local minimum from 390 to 750 nm, and its place is only rough.", "The lowest plasmon is taken as the first energy at which ε₁ rises through zero with an ε₂ under 2, or under 5 if that zero is sharp. The strongest peak of energy loss can lie far higher. Over 8 eV ε₁ often grazes zero, so the plasmon can be many eV wide, and another zero could have counted. Its energy hasn't been tested against measurement."], "values": {"unscreened_plasma_energy_of_free_electrons_eV": 4.94, "least_unscreened_plasma_energy_over_polarisations_eV": 4.81, "polarisation_of_plasmon_and_onset": "none, as they are those of the mean ε", "lowest_plasmon_eV": 13.25, "interband_onset_eV": null, "reflectance_percent": {"450 nm": 32, "550 nm": 36, "633 nm": 46, "650 nm": 50}, "permittivity_at_633_nm": {"ε1": -2.5, "ε2": 7.6}, "dip_in_reflectance": {"wavelength_nm": 480, "reflectance_percent": 29}, "interband_ε2": {"0.5 eV": 109, "0.75 eV": 41, "1 eV": 20, "1.25 eV": 12, "1.5 eV": 9.0, "2 eV": 7.3, "3 eV": 9.9, "5 eV": 10}, "plasmonic_quality_−ε1/ε2_at_633_nm": 0.33, "colour_CIELAB": {"L*": 67, "a*": 8, "b*": 6, "C*": 10}, "sunlight_absorbed_by_an_opaque_piece_percent": 40, "daylight_through_a_10_nm_film_percent": 49, "width_of_hyperbolic_range_eV": 0.0, "absorption_of_a_small_sphere_in_water_um2_per_um3": {"400 to 700 nm": 21, "700 to 1350 nm": 7.5}, "mean_interband_ε2_from_800_to_2500_nm": 30}, "structure": {"cell": {"a": 4.56, "c": 22.408}, "sites": [["Sc", "6c", 0, 0, 0.1216], ["Sc", "6c", 0, 0, 0.3723], ["Ni", "3a", 0, 0, 0], ["Rh", "6c", 0, 0, 0.25], ["Zn", "3b", 0, 0, 0.5]], "relaxed_in": "r²SCAN", "starting_structure": "a calculated one from the Alexandria database"}, "ground_state": {"method": "r²SCAN", "program": "dft", "energy_above_hull_meV_per_atom": 30, "magnetic_order": "none"}, "notes_on_the_results": {"notes": ["The free electrons' plasma energy is 4.94 eV (5.0 across c and 4.8 along c). The mean ε₁ first rises through zero at 2.19 eV, but with an ε₂ of 7.5 that is too damped to count as a plasmon. The lowest zero that is sharp, or has little loss, is the plasmon at 13.25 eV.", "Up to 8 eV, the mean ε₂ of the transitions between bands has a local peak of 17 at 3.7 eV. It is already over 1 at 0.3 eV, the lowest energy that is looked at, so no onset is given. A clear window, in which it stays under 1 just above the plasmon, is looked for only where the plasmon lies under 5 eV.", "Between 0.5 and 5 eV, a small sphere of it in water absorbs with its most prominent peak at 1.97 eV, where its cross-section for each volume is 27 μm² per μm³ and ε is −2.3 + 7.5i for the polarisation that absorbs most. By 5 eV that cross-section has risen further, to 51. The sphere's plasmon needs ε₁ near −3.5 and a small ε₂.", "From 3.96 eV to 4.01 eV, ε₁ is negative for one polarisation and positive for another. But to count as hyperbolic it has to be larger in size than ε₂ in both, and no such range is 0.05 eV wide. Within that stretch it comes nearest at 3.98 eV, where ε is 0.11 + 14i across c and −0.13 + 15i along c."]}, "run_times": {"this_property": ["r²SCAN single point with independent-particle optics (8 atoms, 500 k-points, 131 bands, k·p interpolation between the k-points): 69 s on 4 vCPUs (AMD EPYC)."]}}